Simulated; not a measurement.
{"formula": "Pd7InP2", "space_group": "I4/mmm", "property": "plasma frequency and Fermi velocity", "method": {"name": "r²SCAN", "program": "The DFT code and BoltzTraP2 26.3.1", "known_error": "In our tests on 28 metals, its plasma frequencies missed the measured ones by 13% in the median and were mostly too high, most of all in the magnets Fe and FeSn, at 1.7 and 2.6 times the measured."}, "notes": ["BoltzTraP2 interpolated the bands from 335 irreducible k-points. The sums over the Fermi surface are at 300 K, without spin–orbit coupling. The plasma frequency is Drude's, unscreened. All electrons are taken to have one mean free path λ, which isn't calculated. Correlations that make electrons heavier are left out."], "structure": {"cell": {"a": 3.97, "c": 19.644}, "sites": [["Pd", "2a", 0, 0, 0], ["Pd", "4d", 0, 0.5, 0.25], ["Pd", "8g", 0, 0.5, 0.1063], ["In", "2b", 0, 0, 0.5], ["P", "4e", 0, 0, 0.1726]], "relaxed_in": "r²SCAN", "starting_structure": "a calculated one from the Alexandria database"}, "values": {"plasma_frequency_eV": 4.45, "rms_fermi_velocity_1e5_m_per_s": 5.44, "resistivity_times_mean_free_path_1e-16_ohm_m2": 16.0, "lowest_plasma_frequency_eV": 4.35, "highest_plasma_frequency_eV": 4.5, "resistivity_times_mean_free_path_along_best_axis_1e-16_ohm_m2": 14.9, "resistivity_times_mean_free_path_along_worst_axis_1e-16_ohm_m2": 18.6}, "ground_state": {"method": "r²SCAN", "program": "dft", "energy_above_hull_meV_per_atom": 22, "magnetic_order": "none"}, "notes_on_the_results": {"notes": ["The plasma frequency is 4.50 eV in the ab plane and 4.35 along c, with a root mean square of 4.45. On their own k-mesh, these sums have 0.40 states per eV and atom at the Fermi level.", "The resistivity times λ is 14.9 × 10⁻¹⁶ Ω m² in the ab plane and 18.6 along c, with a harmonic mean of 16.0."]}, "run_times": {"this_property": ["r²SCAN single point with band energies (10 atoms, 288 k-points, bands at 65 k-points): 19 s on 4 vCPUs (AMD EPYC).", "r²SCAN single point with band energies, 4 runs (10 atoms, 288 k-points): from 10 s (bands at 157 k-points) to 21 s (bands at 320 k-points) on 16 vCPUs (AMD EPYC), summing to 62 s.", "BoltzTraP2, band interpolation and Boltzmann transport, 3 runs (10 atoms, 8 bands): from 7 s (65 irreducible k-points) to 13 s (335 irreducible k-points) on 4 vCPUs (AMD EPYC), summing to 28 s.", "Together these used 20 vCPU-minutes."]}}